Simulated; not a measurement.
{"film": "amorphous In–Ga–Zn oxide (In:Ga:Zn = 4:2:3)", "defect": "one H in an oxygen vacancy", "method": "Plane-wave PAW DFT in VASP 6.6.1, with the potentials In_d, Ga_d_GW, Zn, O and H, at 450 eV, in a periodic amorphous cell of about 72 metal atoms, made self-consistent at the one k-point (¼, ¼, ¼). Each run begins with a rough one in PBEsol, which in a charged cell gives a BRMIX warning, as it starts from neutral atoms. Every run is a single point at a structure that r²SCAN relaxed in our DFT code, in a cell that a learned potential had quenched. A defect's structure is a minimum from a search about one site. It needn't be the lowest there, nor its charge the stable one. The cell has one defect for about 100 O, and a uniform background cancels any charge. Its O are matched to the perfect film's by the least movement, which also names any vacant site, and a distance from the defect is from the nearest of that site and its H. r²SCAN and LAK are meta-GGAs, and HSE06 is a screened hybrid. A quadrupole coupling, as NMR sees it, is C_Q = eQV_zz/h, where V_zz is the largest principal value in size of the electric field gradient at the nucleus, with the atoms at rest and no spin. η is that tensor's asymmetry, from 0 to 1, and near 1 the sign of C_Q means little. Q is 2.85783 for ²H, −25.58 for ¹⁷O, 772 for ¹¹⁵In, 107 for ⁷¹Ga and 122 for ⁶⁷Zn, in mb (Pyykkö, Mol. Phys. 116, 1328, 2018), the last good to 8%. The cores are frozen, so their polarisation is left out. The atoms described are any H, any hydroxyl's O, the nearest metal to any H on metal and, where electrons are trapped, the nearby metal or pair of metals whose spheres gain most s electrons in r²SCAN. Beside an H, those must also match the metals that hold the electrons in our DFT code. If that leaves no O or no metal, the most changed one is added, which is that within 4 Å whose 1s level the defect moves most, up or down. In, Ga and Zn count as bonded to O within 2.65, 2.35 and 2.5 Å, and to H within 2.45, 2.2 and 2.25, and H to O within 1.3.", "film's_making": "The film is modelled by 6 cubic, periodic and stoichiometric cells of 168 atoms, with no surface and no hydrogen of their own. A learned potential cooled each from a melt, at 10 K/ps from 1,900 to 700 K, at no pressure. 2 more of this film's cells were dropped for beginning to crystallise. r²SCAN relaxed the cells to zero pressure, though a cube keeps a shear stress of about 1 GPa, and aged them: it put a vacancy (neutral, and +2) or a proton at each O, or a hydride beside each metal atom, relaxed, undid that and relaxed again, and kept any form that was over 0.04 eV lower with no O–O or metal–metal bond. A wider search can still find lower ones. A sputtered or ALD film isn't made so, and its structure may differ.", "known_errors": "Against PySCF's r²SCAN with all electrons in 11 small molecules, the gradients at In, Ga and Zn were on average 10 to 12% too small with the usual potentials, and 2 to 4% with semicore ones, which free the next s and p shells. With either they were about 4% too small at O, and 3% too large at H. In four cells of amorphous InGaZnO₄, semicore potentials raised In's by 10%, Ga's by 9% and Zn's by 4%. No value here is corrected for that. In five defects' cells with the usual potentials, a cutoff of 600 eV or four k-points moved an element's in r²SCAN by under 1% on average. No larger cell was tried, and no second code has repeated a film.", "lab_check": "Against seven measured couplings of Zn, Ga and O in crystalline oxides and hydroxides, r²SCAN's median miss was 20%, which misses our bar of 15%, LAK's 20% and HSE06's 18%. r²SCAN's were 20 to 26% too small at three Ga, 43% at the one Zn, and up to 17% too large at three O. With semicore potentials, which we tried afterwards, its median miss was 18%. We found none at In or H, or in a film.", "series": "Quadrupole couplings: single H atoms in oxygen vacancies in amorphous In–Ga–Zn oxide (In:Ga:Zn = 4:2:3)", "cell": {"name": "cell 4, site 132, from a later search", "atoms_with_no_defect": "In32 Ga16 Zn24 O96", "side_Å": 12.96, "film's_density_g/cm³": 6.04}, "charge": "−1", "hydrogen_is": "H on metal", "metals_about_the_vacant_site_in_the_perfect_film": "In3Zn", "atoms_within_4_Å_of_the_defect_or_described_below,_by_their_numbers_in_this_cell,_xyz_in_Å": "the vacant site: 0.91 -1.49 0.79; H 167: 0.00 0.00 0.00; Zn 53: 1.00 -0.23 -1.19; In 6: 2.35 -2.81 0.55; In 24: -0.77 -2.53 0.95; In 21: -2.04 0.33 -0.27; O 121: -1.41 -0.64 1.80; O 100: 3.12 -1.16 1.75; O 86: 1.39 1.40 1.58; O 109: 0.59 1.71 -1.79; O 92: -1.83 -1.69 -0.81; In 0: 0.23 0.18 2.76; O 147: -1.57 2.07 0.83; In 23: 0.30 2.73 0.13; O 152: 1.17 -1.82 -2.22; O 118: 2.95 0.48 -0.99; Zn 63: 3.20 0.66 1.04; O 145: -0.65 -3.26 3.00; O 114: 1.24 -1.07 4.15; O 146: -0.94 -4.22 -0.38; O 134: -2.56 1.04 -2.16; In 31: 3.12 -2.19 3.60; O 91: 2.17 -4.69 -0.51; O 144: 4.16 -2.51 -0.74; In 8: -0.89 -2.81 -2.30; O 83: 3.38 -4.01 2.13; In 18: -1.23 2.49 -2.83", "about_this_form": ["In r²SCAN this form's highest filled level lies over the conduction edge or within 0.3 eV of it, so in a larger cell the band may take its electrons.", "Its H is bonded as at charge +1, and metals nearby trap the two further electrons. Except in Ga-rich films with no In, such forms nearly always lie over their site's form at +1 in HSE06, even with the Fermi level at the conduction edge."], "nuclei": [{"nucleus": "²H of atom 167", "is": "an H on metal", "neighbours_(and_how_many_O_each_metal_has)": "Zn at 1.57 Å (3 O), In at 2.08 Å (5 O); nearest O at 2.38 and 2.53 Å", "C_Q_MHz": {"r²SCAN": 0.066, "LAK": 0.068, "HSE06": 0.067}, "η": {"r²SCAN": 0.2, "LAK": 0.19, "HSE06": 0.21}}, {"nucleus": "¹⁷O of atom 92", "is": "the most changed O within 4 Å", "neighbours_(and_how_many_O_each_metal_has)": "In at 2.09 Å (6 O), In at 2.10 Å (5 O), In at 2.22 Å (5 O)", "from_the_defect_Å": 2.62, "in_the_perfect_film": "In at 2.12 Å (6 O), In at 2.14 Å (5 O), In at 2.20 Å (6 O), Zn at 2.26 Å (5 O)", "moved_from_there_Å": 0.7, "in_the_perfect_film_in_r²SCAN": {"C_Q_MHz": -3.55, "η": 0.36}, "C_Q_MHz": {"r²SCAN": 3.7, "LAK": 3.37, "HSE06": -3.94}, "η": {"r²SCAN": 0.99, "LAK": 1.0, "HSE06": 0.98}}, {"nucleus": "⁶⁷Zn of atom 53", "is": "the nearest metal to an H on metal", "neighbours": "O at 1.90, 2.07 and 2.08 Å; H at 1.57 Å; nearest metal In at 3.07 Å", "from_the_defect_Å": 1.57, "in_the_perfect_film": "O at 1.97, 2.04, 2.05, 2.26 and 2.26 Å; nearest metal In at 3.15 Å", "moved_from_there_Å": 0.39, "in_the_perfect_film_in_r²SCAN": {"C_Q_MHz": 13.4, "η": 0.89}, "C_Q_MHz": {"r²SCAN": 31.9, "LAK": 32.4, "HSE06": 32.5}, "η": {"r²SCAN": 0.91, "LAK": 0.9, "HSE06": 0.95}}, {"nucleus": "¹¹⁵In of atom 6", "is": "a metal with a share of the trapped electrons", "neighbours": "O at 2.16, 2.19, 2.24 and 2.24 Å; nearest metal In at 3.16 Å", "from_the_defect_Å": 1.96, "in_the_perfect_film": "O at 2.08, 2.13, 2.14, 2.14 and 2.17 Å; nearest metal In at 3.19 Å", "moved_from_there_Å": 0.32, "s_electrons_gained_in_r²SCAN": 0.13, "in_the_perfect_film_in_r²SCAN": {"C_Q_MHz": -232, "η": 0.96}, "C_Q_MHz": {"r²SCAN": 278, "LAK": 284, "HSE06": 295}, "η": {"r²SCAN": 0.32, "LAK": 0.18, "HSE06": 0.25}}, {"nucleus": "¹¹⁵In of atom 24", "is": "a metal with a share of the trapped electrons", "neighbours": "O at 2.15, 2.17, 2.18, 2.22 and 2.38 Å; nearest metal In at 3.16 Å", "from_the_defect_Å": 1.99, "in_the_perfect_film": "O at 2.10, 2.12, 2.16, 2.17, 2.20 and 2.21 Å; nearest metal Ga at 3.12 Å", "moved_from_there_Å": 0.28, "s_electrons_gained_in_r²SCAN": 0.06, "in_the_perfect_film_in_r²SCAN": {"C_Q_MHz": 116, "η": 0.58}, "C_Q_MHz": {"r²SCAN": 182, "LAK": 168, "HSE06": 180}, "η": {"r²SCAN": 0.42, "LAK": 0.41, "HSE06": 0.4}}], "other_atoms_within_4_Å": {"columns": "the atom (and its neighbours), its distance from the defect in Å, C_Q in MHz in the perfect film in r²SCAN, the same here in r²SCAN, LAK and HSE06, and η here in r²SCAN", "rows": ["In 21 (5 O and 1 H, was 5 O) 2.08 202 194 193 204 0.86", "O 121 (In4) 2.38 -3.40 -4.43 -4.24 -4.62 0.69", "O 100 (In2Zn2) 2.43 3.12 3.69 3.41 3.85 0.63", "O 86 (In2Zn2) 2.53 -2.63 -3.65 -3.51 -3.81 0.63", "O 109 (In3Zn) 2.55 -0.72 2.52 2.41 2.67 0.43", "In 0 (4 O, was 5 O) 2.67 100 -106 -107 -114 0.99", "O 147 (In2Zn) 2.72 4.49 5.01 4.69 5.19 0.29", "In 23 (5 O, was 6 O) 2.75 -150 -159 -157 -169 0.16", "O 152 (InZn2, was In2Zn2) 3.04 2.54 3.15 2.97 3.40 0.43", "O 118 (In2Zn2) 3.15 2.43 2.24 2.07 2.43 0.54", "Zn 63 (5 O) 3.15 -11.0 13.9 14.1 -14.2 0.96", "O 145 (In2Ga) 3.23 4.06 4.37 3.96 4.59 0.46", "O 114 (In4) 3.40 2.18 2.58 2.45 2.70 0.67", "O 146 (In3Zn) 3.50 2.61 2.33 2.07 2.45 0.77", "O 134 (In3) 3.51 3.66 3.98 3.51 4.27 0.27", "In 31 (6 O) 3.64 211 212 210 222 0.59", "O 91 (In3) 3.67 5.24 4.11 3.76 4.41 0.86", "O 144 (In2Ga) 3.72 4.90 5.11 4.77 5.37 0.13", "In 8 (6 O) 3.73 -162 -206 -206 -217 0.12", "O 83 (In3Ga) 3.77 3.16 3.01 2.80 3.08 0.63", "In 18 (6 O) 3.97 199 -174 -173 -185 0.74"]}, "run_times": ["r²SCAN ground state, with core levels and field gradients, in VASP, 2 runs (168 atoms): 431 to 531 s each on 16 vCPUs (AMD EPYC).", "LAK ground state, with core levels and field gradients, in VASP (168 atoms): 634 s on 16 vCPUs (AMD EPYC).", "HSE06 ground state, with core levels and field gradients, in VASP (168 atoms): 2,717 s on 16 vCPUs (AMD EPYC)."]}